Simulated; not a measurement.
{"formula": "ZnRh5S8", "space_group": "F-43m", "property": "magnetic ordering temperature, exchange couplings and magnons", "method": {"name": "r²SCAN fit to collinear orders' energies, with a classical Monte Carlo", "program": "The DFT code and UppASD 6.0.2", "known_error": "On insulators in our tests, it came within a quarter of the measured ordering temperature for 8 of 17, and was mostly too high."}, "notes": ["The couplings are from the energies of collinear orders, with the relaxed crystal held. 4 runs were made, in cells of up to 28 atoms. The k-meshes have 32 to 36 points.", "The Curie–Weiss temperature is much rougher than an ordering temperature, and can have the wrong sign where couplings compete.", "With the same couplings, quantum spins S would have mean-field and Curie–Weiss temperatures (S + 1)/S times as large as these classical ones.", "An element's sites are numbered as they come in the structure.", "The remaining notes are on the crystal's structure and ground state.", "r²SCAN can choose the wrong magnetic order, or give one to a crystal that really has none."], "caution": "Some of these results are doubtful; see the notes after them.", "values": {"curie_temperature_K": null}, "structure": {"cell": {"a": 9.922}, "sites": [["Zn", "4a", 0, 0, 0], ["Rh", "4c", 0.25, 0.25, 0.25], ["Rh", "16e", 0.6245, 0.6245, 0.6245], ["S", "16e", 0.3863, 0.3863, 0.3863], ["S", "16e", 0.8634, 0.8634, 0.8634]], "relaxed_in": "r²SCAN", "starting_structure": "a calculated one from the Alexandria database"}, "ground_state": {"method": "r²SCAN", "program": "dft", "energy_above_hull_meV_per_atom": 62, "magnetic_order": "ferromagnetic"}, "notes_on_the_results": {"notes": ["The fit is too poor for any of the figures below to be given as a value. Such a misfit comes from couplings of more than two spins, from orbitals that are filled differently in different orders, or from longer couplings than could be fitted.", "They are fitted to E = −Σ J e·e over pairs of unit vectors, so a positive J favours parallel spins. There is 1 coupling, out to 7.0 Å, which takes in those of longer bonds. The fit misses the energies by 3.9 meV per spin, where those energies span 14 meV per spin. The spins are Rh1 3.0 μB, by the orders' net moments.", "The chief couplings in meV, each with the first atom's number of such neighbours: Rh1–Rh1 +1.63 (12 at 7.02 Å).", "All of one atom's couplings add up to: Rh1 +19.5 meV.", "In the model this order is stable against every small turn, so no spiral, canting or other order lies lower.", "In a classical Monte Carlo (UppASD) it orders at 60 K, against 75 K in mean field. The Curie–Weiss temperature is +75 K for these classical spins.", "Magnons, by UppASD's linear spin-wave theory without anisotropy: their band is 17 meV wide, and the stiffness D of ħω = Dq² is 107 meV Å². That is an exchange stiffness A of 0.52 pJ/m.", "The remaining notes are on the crystal's structure and ground state.", "Calculated moments can open a gap as narrow as this crystal's in one that is really a metal, as r²SCAN's do in TaSe₂, though a real gap may also be wider.", "The ground state leaves out spin–orbit coupling, which is strong on Rh, and can change or remove the moments, and with them the order and any gap."]}, "run_times": {"this_property": ["r²SCAN single point, 4 runs (28 atoms, spin-polarised): from 35 s (32 k-points) to 52 s (36 k-points) on 4 vCPUs (AMD EPYC), summing to 3.1 min.", "UppASD, classical Heisenberg Monte Carlo temperature scan with the model's ground state and spin waves (1 spin and 6 couplings per cell, supercells of some thousands of spins): 15 s on 16 vCPUs (Intel Xeon).", "Together these used 16 vCPU-minutes."]}}